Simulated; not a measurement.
{"formula": "Sc2O3", "space_group": "C2/m", "property": "surface energy and band edges", "of": {"face": "(0 1 0)", "termination": "Sc2O3, with Sc2O3 at 1.60 Å beneath it as cut"}, "method": {"name": "r²SCAN on a slab, with HSE06 for the band edges that are marked so", "program": "dft", "known_error": "In our tests on ten faces, ionisation energies were on average 0.4 eV off in HSE06 and 0.8 in r²SCAN, and up to 1.1 and 1.7 too low (MgO), and seven faces' affinities 0.3 and 0.4 eV off on average, and up to 0.9 and 1.2; the surface energy is untested."}, "notes": ["The band edges are the crystal's own, and leave out the face's states in the gap.", "The cut breaks 23.1 Sc–O (2.04 to 2.29 Å) bonds per nm², for the two new faces together.", "The slab is bare and stoichiometric. A learned potential (PET-OMat) chose its cut and starting positions, from which r²SCAN relaxed it, with its middle held. A reconstruction may have been missed.", "The remaining notes are on the crystal's structure and ground state.", "The gap in r²SCAN is typically 20 to 30% too narrow, by our tests."], "caution": "The crystal's structure or ground state is in some doubt; see the notes after the results.", "values": {"surface_energy_J_per_m2": 1.71, "ionisation_energy_eV": 5.36, "electron_affinity_eV": 1.31, "ionisation_energy_hse06_eV": 6.0, "electron_affinity_hse06_eV": 0.77, "gap_at_face_eV": 3.64, "empty_surface_states_below_conduction_bottom_eV": 0.41, "tensile_surface_stress_averaged_over_directions_N_per_m": 0.7, "outer_atoms_move_out_from_slab_middle_A": {"O": {"least": -0.25, "greatest": 0.34}, "Sc": {"least": -0.19, "greatest": -0.08}}}, "structure": {"cell": {"a": 13.244, "b": 3.192, "c": 7.995, "beta": 100.61}, "sites": [["Sc", "4i", 0.1358, 0, 0.4867], ["Sc", "4i", 0.1917, 0, 0.1365], ["Sc", "4i", 0.4689, 0, 0.184], ["O", "2a", 0, 0, 0], ["O", "4i", 0.033, 0, 0.6586], ["O", "4i", 0.2907, 0, 0.3785], ["O", "4i", 0.3263, 0, 0.0349], ["O", "4i", 0.3741, 0, 0.7206]], "relaxed_in": "r²SCAN", "starting_structure": "a calculated one from the Open Quantum Materials Database", "slab": {"atoms": 165, "thickness_A": 17.6, "surface_cell": {"a": 7.99, "b": 13.24, "gamma": 79.4}}}, "ground_state": {"method": "r²SCAN", "program": "dft", "energy_above_hull_meV_per_atom": 66, "magnetic_order": "none"}, "notes_on_the_results": {"notes": ["The remaining notes are on the crystal's structure and ground state.", "The crystal lies 66 meV per atom above another structure of this formula, a measured one (COD 4501808) in space group Ia-3."]}, "run_times": {"this_property": ["The learned potential PET-OMat, first guess at the structure, which DFT may not use (15 atoms): 14 s on 4 vCPUs (AMD EPYC).", "The learned potential PET-OMat, screening and relaxations of candidate slabs, 3 runs (at most 128 atoms): from 83 s (1 face) to 9.6 min (16 faces) on 16 vCPUs (AMD EPYC), summing to 13 min.", "r²SCAN relaxation in a fixed cell, 6 runs (cell with vacuum): from 13 s (30 atoms, 12 k-points, 5 steps) to 2.0 min (165 atoms, 6 k-points, 6 steps) on 16 vCPUs (AMD EPYC), summing to 4.4 min.", "r²SCAN single point, 5 runs: from 13 s (15 atoms, 105 k-points) to 32 s (60 atoms, 4 k-points, cell with vacuum) on 4 vCPUs (AMD EPYC), summing to 1.8 min.", "r²SCAN single point, 7 runs: from 10 s (30 atoms, 48 k-points) to 63 s (165 atoms, 6 k-points, cell with vacuum) on 16 vCPUs (AMD EPYC), summing to 3.1 min.", "r²SCAN single point with band energies, 3 runs (cell with vacuum): from 29 s (45 atoms, 21 k-points, bands at 25 k-points) to 2.5 min (165 atoms, 6 k-points, bands at 17 k-points) on 16 vCPUs (AMD EPYC), summing to 4.1 min.", "r²SCAN single point with band energies, 2 runs (15 atoms, bands at 1 k-point): 6 s (36 k-points) and 7 s (60 k-points) on 4 vCPUs (AMD EPYC).", "HSE06 single point with band energies (15 atoms, 36 k-points, bands at 4 k-points): 17 s on 16 vCPUs (AMD EPYC).", "HSE06 single point, 3 runs (cell with vacuum): from 4.3 min (30 atoms, 8 k-points) to 37 min (105 atoms, 2 k-points) on 16 vCPUs (AMD EPYC), summing to 60 min.", "Together these used 23 vCPU-hours.", "These runs were for 3 cuts of its faces together."]}}